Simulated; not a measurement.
{"subject": "A step of wet etching: the Ge–O bond of Ge(GeH₃)₃–OH, attacked in water by HF, with 3 further water molecules", "context": "The cluster is a free molecule that stands for one site of germanium, with no lattice to hold it. The etchant is met in dilute HF. Clusters and etchants are crossed systematically, so this needn't be a workable etch, and one step's rate isn't a film's etch rate.", "cluster_smiles": "[GeH3][Ge:1]([GeH3])([GeH3])[OH:2]", "etchant_smiles": "[FH:3]", "numbered_atoms": "1 is the centre, 2 leaves it, and 3 or an atom like it attacks. Protons on N, O, S and halogens are free to move, so the names are of the starting forms.", "total_charge": 0, "method": {"search": "A learned potential (OrbMol-v2), with a correction for the solvent that we fitted to DFT, searched at random for the complexes, intermediates and saddles, with protons passing directly or by way of the other molecules. It kept only paths on which the named etchant breaks the named bond, though a water may bind the centre too, and which leave the cluster's other bonds whole. So an attack by another of the molecules, on another bond or on a capping group may be faster. Most of that search ran on a quicker network that we taught to copy the potential, which then refined the lowest. All structures are closed shells, so no path by way of radicals, or of the solid's own electrons and holes, was searched.", "structures_and_vibrations": "B3LYP-D4 in PySCF, in a C-PCM continuum of water with SMD's radii (but at least 2 Å for metals), then converged the lowest candidates, followed each saddle downhill to both its ends by relaxations in short steps, and gave the vibrations, by differences of its forces. Its basis is def2-SVP on H to F, and def2-TZVP on heavier atoms without the main groups' f functions, with diffuse functions on N, chalcogens and halogens. Every structure, vibration and energy here is from DFT or beyond. ", "energies": "Final energies are single points by PySCF, in the def2-TZVPD basis with density fitting, in SMD's continuum of water at 25 °C, with SMD18's radii for Br and I and at least 2 Å for each metal. Elements past Kr have def2's scalar-relativistic core potentials, and there is no other relativity, no spin–orbit coupling and no counterpoise correction. The second continuum is C-PCM, with 1.2 times the van der Waals radii (1.32 Å for H, and at least 2.4 Å for metals) and no surface tensions. The values in a vacuum are on the same structures. There most ions with two or more negative charges don't bind their last electrons, which only the basis holds in. CCSD(T) is a composite estimate of its basis limit in a vacuum, with ωB97M-V's solvation energy added: Hartree–Fock in quadruple zeta, MP2's correlation extrapolated from triple and quadruple zeta (both by PySCF), and Psi4's DLPNO-CCSD(T) less its local MP2 in triple zeta, with its normal cut-offs, but for a tight one on pairs and looser ones on triples. The bases are jun-cc-pV(n+d)Z for H, B to F and Al to Cl, cc-pwCVnZ for the d block, and aug-cc-pwCVnZ less its highest diffuse shell for the heavier p block, with core potentials from Cu on. The d block's outer cores and the heavier p block's d shells are correlated, and other cores are frozen. On 14 small reactions of ours, the local approximation was 0.014 eV (0.6% of their mean size) from canonical CCSD(T) on average, and at most 0.04 eV (3%), and bound every complex a little too weakly.", "charges_and_bond_orders": "Charges, Wiberg's bond orders (both in intrinsic atomic orbitals) and frontier levels are ωB97M-V's in SMD. Atoms are numbered by their lines in that point's own structure, and angles are in degrees.", "free_energies": "A free energy adds to each method's energy the zero-point and thermal terms of a rigid rotor and harmonic oscillator, with Grimme's free-rotor entropy for soft modes, at 1 mol/L. Each state is the lowest arrangement that was found for it, with no symmetry number or entropy of conformers, so values are for one bond. Changes of conformer and of hydrogen bonds, the moves of protons away from an intermediate's centre or within the reactants' and products' complexes, and a metal's uptake of water are all taken to be fast.", "barriers_and_rates": "The barrier is the largest rise in free energy along the path, from the separate reactants, their complex, or any intermediate that is reached before that rise's top. B3LYP-D4, with estimated thermal terms, judges which minima off the path are so reached. But where such a minimum seemed deep enough to raise the barrier, and its way in lay within about 30 kJ/mol of that top, ωB97M-V at 25 °C settles it for all methods. Every method's barrier is along the path that is lowest by ωB97M-V, which needn't be its own lowest. Rates are Eyring's, with no tunnelling or recrossing. The continuum is that of pure water at 25 °C at every temperature, which is a rough stand-in for a hot or concentrated bath, and its own entropy is counted in the energy. Bringing molecules together costs a gas's entropy here, so a barrier from the separate reactants probably grows too fast with temperature, by roughly 15 kJ/mol in 100 K, and these rates give no reliable activation energy."}, "known_errors": "These calculations missed their check against measurements, in every method. On 31 measured rates of molecules in water, ωB97M-V's barriers are 13 kJ/mol (17%) off on average, which is over a hundredfold in rate. It orders 49 of 53 clearly different pairs of molecules' rates rightly, but its differences are about as far off as the measured ones are large. Against 19 etch rates of Si, Ge and their compounds, each taken as one site's barrier, it's 27 kJ/mol (30%) off, and orders only 16 of 21 clear pairs rightly, so it doesn't predict selectivities. Its 22 activation energies are 30 kJ/mol (51%) too low on average. No molecule tested an oxidation, fluoride's attack on Si, or any bond of Si or Ge but Si–O, and nothing tested HfO₂, ZrO₂, a low-k film or any III–V compound but AlN. In our own tests, three new searches in place of the one, with an earlier and less thorough way of following them up, moved 102 barriers by 4 kJ/mol (6%) on average, 13 of them by over 10, and by at most 26. Converging and vibrating the structures again in a triple-zeta basis on every atom moved 21 smaller cases' barriers by 1.2 kJ/mol (1.4%) on average, and by at most 4. The forces leave out the grid's response. Adding it, on a finer grid, moved 34 structures' free energies by 0.3 kJ/mol on average (0.4% of a typical barrier), and by at most 3.", "separate_reactants": {"about": "The zero of every level is the cluster alone at 1 mol/L, and the etchant together with its waters at 1 mol/L, each in the continuum.", "cluster": {"centre": "Ge2", "centre's_charge": 0.46, "centre's_neighbours": [{"atoms": "Ge2–O1", "group": "OH, which leaves", "length_ang": 1.853, "bond_order": 0.73, "charge": -0.89, "hydrogen_bonds_accepted": 0}, {"atoms": "Ge2–Ge3", "group": "GeH₃", "length_ang": 2.44, "bond_order": 0.97, "charge": 0.28, "angle_from_the_leaving_atom": 103}, {"atoms": "Ge2–Ge4", "group": "GeH₃", "length_ang": 2.448, "bond_order": 0.95, "charge": 0.26, "angle_from_the_leaving_atom": 108}, {"atoms": "Ge2–Ge5", "group": "GeH₃", "length_ang": 2.448, "bond_order": 0.95, "charge": 0.26, "angle_from_the_leaving_atom": 108}], "highest_filled_eV": -8.948, "lowest_empty_eV": 0.971}, "etchant_with_its_waters": {"molecules": "HF + 3 H₂O", "highest_filled_eV": -11.694}}, "mechanism": "direct: no adduct of the new group was found to lie on the path", "lowest_path_found": [{"point": "the reactants' complex", "molecules": "Ge₄H₁₀O + HF + 3 H₂O", "free_energy_at_25_C_kJ_per_mol": {"ωB97M-V": 13.4, "PBE0-D3(BJ)": 8.6, "r²SCAN-D4": 9.9, "LC-ωPBE-D3(BJ)": 11.2, "ωB97M-V in C-PCM": 17.8}, "energy_without_thermal_terms_by_ωB97M-V_kJ_per_mol": -36.9, "centre": "Ge2", "centre's_charge": 0.43, "centre's_neighbours": [{"atoms": "Ge2–O5", "group": "OH, which leaves", "length_ang": 1.881, "bond_order": 0.66, "charge": -0.77, "hydrogen_bonds_accepted": 1}, {"atoms": "Ge2–Ge1", "group": "GeH₃", "length_ang": 2.443, "bond_order": 0.97, "charge": 0.29, "angle_from_the_leaving_atom": 104}, {"atoms": "Ge2–Ge3", "group": "GeH₃", "length_ang": 2.447, "bond_order": 0.96, "charge": 0.27, "angle_from_the_leaving_atom": 107}, {"atoms": "Ge2–Ge4", "group": "GeH₃", "length_ang": 2.44, "bond_order": 0.97, "charge": 0.29, "angle_from_the_leaving_atom": 102}], "imaginary_modes_counted_as_real_per_cm": ["5i"]}, {"point": "saddle 1", "what": "Between the two ends of its descents, Ge2–F6 forms, Ge2–O5 breaks, H20 moves from F6 to O9, H22 moves from O7 to O8, H23 moves from O8 to O5 and H25 moves from O9 to O7.", "unstable_mode_per_cm": "472i", "that_mode_mostly_changes": ["O8–H22", "O7–H22"], "free_energy_at_25_C_kJ_per_mol": {"ωB97M-V": 74.5, "PBE0-D3(BJ)": 77.1, "r²SCAN-D4": 65.4, "LC-ωPBE-D3(BJ)": 74.4, "ωB97M-V in C-PCM": 83.6}, "energy_without_thermal_terms_by_ωB97M-V_kJ_per_mol": 15.8, "centre": "Ge2", "centre's_charge": 0.46, "centre's_neighbours": [{"atoms": "Ge2–O5", "group": "OH, which leaves", "length_ang": 1.98, "bond_order": 0.52, "charge": -0.87, "hydrogen_bonds_accepted": 1}, {"atoms": "Ge2–Ge1", "group": "GeH₃", "length_ang": 2.447, "bond_order": 0.96, "charge": 0.26, "angle_from_the_leaving_atom": 94}, {"atoms": "Ge2–Ge3", "group": "GeH₃", "length_ang": 2.442, "bond_order": 0.96, "charge": 0.27, "angle_from_the_leaving_atom": 102}, {"atoms": "Ge2–Ge4", "group": "GeH₃", "length_ang": 2.441, "bond_order": 0.96, "charge": 0.28, "angle_from_the_leaving_atom": 92}, {"atoms": "Ge2–F6", "group": "F", "length_ang": 2.277, "bond_order": 0.2, "charge": -0.72, "hydrogen_bonds_accepted": 1, "angle_from_the_leaving_atom": 170}], "other_changing_bonds": [{"atoms": "O5–H23", "length_ang": 1.542, "bond_order": 0.2}, {"atoms": "O7–H22", "length_ang": 1.155, "bond_order": 0.47}, {"atoms": "O7–H25", "length_ang": 1.028, "bond_order": 0.65}, {"atoms": "O8–H22", "length_ang": 1.279, "bond_order": 0.36}, {"atoms": "O8–H23", "length_ang": 1.031, "bond_order": 0.65}, {"atoms": "O9–H25", "length_ang": 1.56, "bond_order": 0.18}]}, {"point": "the products' complex", "molecules": "Ge₄H₉F + 4 H₂O", "free_energy_at_25_C_kJ_per_mol": {"ωB97M-V": 5.9, "PBE0-D3(BJ)": 14.2, "r²SCAN-D4": 12.6, "LC-ωPBE-D3(BJ)": 10.8, "ωB97M-V in C-PCM": 6.5}, "energy_without_thermal_terms_by_ωB97M-V_kJ_per_mol": -51.9, "centre": "Ge2", "centre's_charge": 0.49, "centre's_neighbours": [{"atoms": "Ge2–O5", "group": "OH₂, which leaves", "length_ang": 2.751, "bond_order": 0.09, "charge": -0.73, "hydrogen_bonds_accepted": 1}, {"atoms": "Ge2–Ge1", "group": "GeH₃", "length_ang": 2.447, "bond_order": 0.96, "charge": 0.28}, {"atoms": "Ge2–Ge3", "group": "GeH₃", "length_ang": 2.444, "bond_order": 0.96, "charge": 0.28}, {"atoms": "Ge2–Ge4", "group": "GeH₃", "length_ang": 2.443, "bond_order": 0.96, "charge": 0.28}, {"atoms": "Ge2–F6", "group": "F", "length_ang": 1.864, "bond_order": 0.52, "charge": -0.64, "hydrogen_bonds_accepted": 0}]}], "barrier": {"at_25_C_kJ_per_mol": {"ωB97M-V": 74.5, "PBE0-D3(BJ)": 77.1, "r²SCAN-D4": 65.4, "LC-ωPBE-D3(BJ)": 74.4, "ωB97M-V in C-PCM": 83.6}, "range_over_the_methods_kJ_per_mol": 18.2, "that_range_as_percent_of_ωB97M-V's_barrier": 24, "by_ωB97M-V_it_runs": "from the separate reactants to saddle 1", "its_parts_by_ωB97M-V_kJ_per_mol": {"energy_in_a_vacuum": 43.0, "the_continuum": -27.2, "zero_point_energy": 1.6, "thermal_enthalpy": -2.9, "minus_T_times_entropy": 59.9}, "the_same_rise_by_the_structures'_B3LYP-D4_kJ_per_mol": 74.5}, "rates": [{"celsius": 25, "barrier_by_ωB97M-V_kJ_per_mol": 74.5, "log10_of_the_rate_per_second_with_1_mol_per_L_of_etchant": {"ωB97M-V": -0.3, "PBE0-D3(BJ)": -0.7, "r²SCAN-D4": 1.3, "LC-ωPBE-D3(BJ)": -0.2, "ωB97M-V in C-PCM": -1.8}, "log10_of_the_dilute_rate_constant_from_the_separate_reactants_by_ωB97M-V_L_per_mol_s": -0.3}, {"celsius": 80, "barrier_by_ωB97M-V_kJ_per_mol": 85.7, "log10_of_the_rate_per_second_with_1_mol_per_L_of_etchant": {"ωB97M-V": 0.2, "PBE0-D3(BJ)": -0.2, "r²SCAN-D4": 1.5, "LC-ωPBE-D3(BJ)": 0.2, "ωB97M-V in C-PCM": -1.2}}], "net_reaction": {"about": "That bond's reaction with the neutral reagent, between separate molecules in the continuum with no explicit water, each at 1 mol/L but for water, which is pure. Against eight measured equilibria, ωB97M-V's net reactions are 28 kJ/mol (109%) too favourable for the four in which HF replaces a borate's OH, and 6 (47%) off on average for the rest. Against the NBS tables (Wagman et al., J. Phys. Chem. Ref. Data 11, Suppl. 2, 1982), ωB97M-V in SMD hydrates a lone HF 14 kJ/mol (43%) too weakly, and a water 4 kJ/mol (16%) too strongly, which by itself makes the side with HF too high.", "smiles": "F + [OH][Ge]([GeH3])([GeH3])[GeH3] >> O + [F][Ge]([GeH3])([GeH3])[GeH3]", "free_energy_at_25_C_kJ_per_mol": {"ωB97M-V": -33.4, "PBE0-D3(BJ)": -30.2, "r²SCAN-D4": -33.3, "LC-ωPBE-D3(BJ)": -31.9, "CCSD(T)": -28.2, "ωB97M-V in C-PCM": -28.9}, "energy_without_thermal_terms_by_ωB97M-V_kJ_per_mol": -41.8}, "starts_in_the_search": 9126, "series": ["Ge–OH, with H or GeH₃ on the centre, in which what changes is the number of GeH₃ groups on the centre", "Ge(GeH₃)₃–OH with each etchant"], "structures_ang": {"the separate cluster": ["O 1.808 0.984 -0.810", "Ge 0.306 0.133 -0.140", "Ge 0.783 -2.222 -0.567", "Ge 0.159 0.662 2.246", "Ge -1.631 0.958 -1.389", "H 1.740 1.945 -0.694", "H 2.061 -2.662 0.175", "H -0.398 -3.080 -0.070", "H 0.976 -2.472 -2.077", "H 1.419 0.174 2.992", "H 0.029 2.186 2.452", "H -1.077 -0.023 2.864", "H -1.779 2.484 -1.209", "H -2.918 0.277 -0.878", "H -1.479 0.656 -2.895"], "the reactants' complex": ["Ge -0.762 -2.662 1.893", "Ge 0.629 -1.181 0.536", "Ge -0.037 -1.104 -1.818", "Ge 3.030 -1.461 0.873", "O 0.320 0.529 1.256", "F 1.533 2.342 0.364", "O -2.260 1.138 1.123", "O 0.233 2.823 -1.947", "O -2.370 2.160 -1.393", "H -2.255 -2.349 1.672", "H -0.491 -4.124 1.488", "H -0.426 -2.481 3.386", "H 0.149 -2.509 -2.429", "H 0.837 -0.106 -2.603", "H -1.516 -0.695 -1.954", "H 3.373 -1.351 2.372", "H 3.807 -0.380 0.097", "H 3.450 -2.851 0.359", "H 0.979 1.499 0.778", "H 0.746 2.667 -1.121", "H -2.531 1.833 1.742", "H -0.653 0.771 1.245", "H -1.433 2.396 -1.613", "H 0.559 2.151 -2.566", "H -2.570 1.400 -1.962", "H -2.345 1.544 0.219"], "saddle 1": ["Ge -1.767 0.924 1.026", "Ge 0.420 0.936 -0.072", "Ge 1.534 3.095 0.172", "Ge 1.947 -0.845 -0.742", "O -0.335 1.073 -1.897", "F 1.263 0.397 1.973", "O -1.041 -2.604 -0.074", "O -1.559 -1.185 -1.978", "O -0.067 -1.779 2.168", "H -2.566 2.113 0.437", "H -1.660 1.135 2.551", "H -2.597 -0.350 0.770", "H 1.218 4.039 -1.011", "H 1.084 3.799 1.472", "H 3.068 2.923 0.242", "H 3.378 -0.258 -0.729", "H 1.656 -1.330 -2.181", "H 1.944 -2.071 0.188", "H -0.962 1.809 -1.970", "H 0.474 -0.927 2.147", "H -0.390 -3.264 -0.368", "H -1.247 -1.885 -0.954", "H -1.090 -0.267 -2.002", "H -1.276 -1.660 -2.775", "H -0.664 -2.187 0.786", "H -0.767 -1.630 2.822"], "the products' complex": ["Ge 1.896 -0.643 -1.036", "Ge -0.385 -0.523 -1.914", "Ge -1.272 1.727 -2.270", "Ge -1.953 -2.230 -1.140", "O -0.935 0.260 0.665", "F -0.093 -1.084 -3.668", "O 0.428 -1.436 2.326", "O 0.474 2.410 1.523", "O 1.983 0.716 3.069", "H 2.208 0.567 -0.137", "H 2.103 -1.936 -0.222", "H 2.883 -0.650 -2.222", "H -2.687 1.847 -1.670", "H -1.343 2.039 -3.780", "H -0.359 2.769 -1.592", "H -1.317 -3.067 -0.012", "H -3.237 -1.570 -0.600", "H -2.326 -3.168 -2.306", "H -0.135 -0.908 1.710", "H -1.882 0.416 0.796", "H 1.895 0.852 4.024", "H 0.950 -2.012 1.746", "H 1.034 2.743 0.805", "H -0.483 1.104 0.929", "H 1.470 -0.108 2.875", "H 1.082 1.885 2.102"]}, "run_times": ["search by a learned potential (OrbMol-v2) plus a model of solvation (26 atoms): 1,009 s on 32 vCPUs (Intel Xeon).", "convergence of saddles, with the descents to their ends, by B3LYP-D4 in C-PCM water, in PySCF, 3 runs (26 atoms): 638 to 1,773 s each on 16 vCPUs (AMD EPYC, Intel Xeon).", "relaxation of the lowest candidates by B3LYP-D4 in C-PCM water, in PySCF, 2 runs (26 atoms): 291 to 519 s each on 16 vCPUs (AMD EPYC).", "vibrations by B3LYP-D4 in C-PCM water, in PySCF, 3 runs (26 atoms): 697 to 773 s each on 32 vCPUs (AMD EPYC, Intel Xeon).", "def2-TZVPD single points in PySCF, in four functionals in SMD water, and in ωB97M-V also in C-PCM and a vacuum, 5 runs (26 atoms): 440 to 634 s each on 8 vCPUs (AMD EPYC, Intel Xeon).", "search by a learned potential (OrbMol-v2) plus a model of solvation, 3 runs (11 to 15 atoms): 25 to 238 s each on 16 vCPUs (AMD EPYC).", "relaxation of the lowest candidates by B3LYP-D4 in C-PCM water, in PySCF, 2 runs (14 to 15 atoms): 65 to 80 s each on 8 vCPUs (AMD EPYC).", "vibrations by B3LYP-D4 in C-PCM water, in PySCF, 2 runs (14 to 15 atoms): 234 to 257 s each on 16 vCPUs (AMD EPYC, Intel Xeon).", "relaxation of the lowest candidates by B3LYP-D4 in C-PCM water, in PySCF, 3 runs (2 to 11 atoms): 12 to 117 s each on 4 vCPUs (AMD EPYC).", "vibrations by B3LYP-D4 in C-PCM water, in PySCF, 3 runs (2 to 11 atoms): 7 to 113 s each on 4 vCPUs (AMD EPYC).", "search by a learned potential (OrbMol-v2) plus a model of solvation, 2 runs (2 to 3 atoms): 10 to 11 s each on 4 vCPUs (AMD EPYC).", "def2-TZVPD single points in PySCF, in four functionals in SMD water, and in ωB97M-V also in C-PCM and a vacuum, 5 runs (2 to 15 atoms): 11 to 275 s each on 4 vCPUs (AMD EPYC)."]}